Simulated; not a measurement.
{"formula": "Li4Sc3PaS8", "space_group": "R-3m", "property": "electric field gradients and quadrupole couplings", "method": {"name": "r²SCAN", "program": "dft", "known_error": "In our tests on 74 crystals, none a known magnet or with a U, 83 quadrupole couplings lay typically 10% from the measured ones, but small ones can be far off, and in four salts with nearly degenerate d orbitals Fe's Mössbauer splittings were mostly 1.6 to 3 times too large."}, "notes": ["Spin–orbit coupling is left out, which can move the gradients at and beside Pa. In our tests it moved some heavy elements' by next to nothing, and Bi's in Bi₂Se₃ by over half.", "The gradients are those of the magnetic state, whose order, uneven filling of the orbitals or slight distortion can give a site a gradient or an asymmetry that the structure's symmetry forbids.", "The remaining notes are on the crystal's structure and ground state.", "Few compounds of Pa have been made, so a missing competing phase is likelier than usual.", "A partly filled 5f shell has several states in r²SCAN, and a calculation can end in one that is up to 0.1 eV per atom above the lowest, with another gap and another ranking of the magnetic orders.", "r²SCAN can give a metal moments that are too large, or that the real one lacks, and can choose the wrong order."], "caution": "Some of these results are doubtful; see the notes after them.", "values": {"sites": null}, "structure": {"cell": {"a": 7.508, "c": 18.371}, "sites": [["Li", "3a", 0, 0, 0], ["Li", "9e", 0.5, 0, 0], ["Sc", "9d", 0.5, 0, 0.5], ["Pa", "3b", 0, 0, 0.5], ["S", "6c", 0, 0, 0.2461], ["S", "18h", 0.1609, 0.8391, 0.0838]], "relaxed_in": "r²SCAN", "starting_structure": "a calculated one from the Alexandria database"}, "ground_state": {"method": "r²SCAN", "program": "dft", "energy_above_hull_meV_per_atom": 37, "magnetic_order": "antiferromagnetic"}, "notes_on_the_results": {"notes": ["The gradients are for atoms at rest. Vzz is the tensor's principal value of largest size, in 10²¹ V/m², and η its asymmetry. C_Q is the size of eQVzz/h, for ⁴⁵Sc, which has spin 7/2 and Q = −220 mb (Stone, IAEA, INDC(NDS)-0833, 2021). A site's number counts its element's sites in the structure's order. None is given as a value, since a gradient at Sc didn't settle.", "The gradient at Sc didn't settle, since its Vzz of about −0.33 changes by 0.08 on a coarser mesh of k-points.", "Vzz at other sites: Li1 +0.01, Li2 +0.03, Pa +22.3, S1 −0.50, S2 −2.49. Vzz at Pa is unsure, since the f shell may be partly filled, and this calculation can't be relied on for which of its orbitals are filled.", "At another element's site that isn't called unsure, a coarser mesh of k-points may change the gradient by up to a quarter, or by 0.04 × 10²¹ V/m² where it is small.", "The remaining notes are on the crystal's structure and ground state.", "The ground state's moments on protactinium are the spins alone, without the orbital moments that spin–orbit coupling brings. The real moments on protactinium, and their order, may be quite different, or they may vanish.", "The ground state's Fermi level lies about 0.4 eV above a gap of about 2.1 eV, with 4 electrons between them for every 32 atoms. r²SCAN puts the filled 5f levels of protactinium too high and the empty ones too low, which can close a gap."]}, "run_times": {"this_property": ["r²SCAN single point with electric field gradients, 2 runs (32 atoms, spin-polarised): 1.9 min (96 k-points) and 3.1 min (200 k-points) on 16 vCPUs (Intel Xeon)."]}}